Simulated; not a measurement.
{"formula": "Ti5AlSb2", "space_group": "I4/mcm", "property": "surface energy and work function", "of": {"face": "(1 0 0)", "termination": "Ti, with Sb at 0.57 Å beneath it as cut"}, "method": {"name": "r²SCAN on a slab", "program": "dft", "known_error": "In our r²SCAN tests, work functions were 0.2 eV too low on average and up to 0.7 (37 faces of 16 crystals), and five elements' mean surface energies within 21% of measurement; compounds' are untested."}, "notes": ["The surface stress is rough: in our test on one face of a metal, it went from 0.8 to 1.9 N/m with the mesh and the thickness.", "The cut breaks 29.4 Ti–Sb (2.79 to 3.03 Å) and 22.0 Ti–Ti (3.05 to 3.32 Å) bonds per nm², for the two new faces together.", "The slab is bare and stoichiometric. A learned potential (PET-OMat) chose its cut and starting positions, from which r²SCAN relaxed it. A reconstruction may have been missed, and no other thickness was tried.", "The values leave out spin–orbit coupling."], "values": {"surface_energy_J_per_m2": 1.58, "work_function_eV": 4.19, "tensile_surface_stress_averaged_over_directions_N_per_m": 1.6, "outer_atoms_move_out_from_slab_middle_A": {"Ti": -0.36}}, "structure": {"cell": {"a": 10.457, "c": 5.208}, "sites": [["Ti", "4b", 0, 0.5, 0.25], ["Ti", "16k", 0.0758, 0.2182, 0], ["Al", "4a", 0, 0, 0.25], ["Sb", "8h", 0.1633, 0.6633, 0]], "relaxed_in": "r²SCAN", "starting_structure": "a calculated one from the Materials Cloud three-dimensional crystals database, as copied in the data set Massive Atomic Diversity", "slab": {"atoms": 32, "thickness_A": 10.5, "surface_cell": {"a": 5.21, "b": 10.46, "gamma": 90.0}}}, "ground_state": {"method": "r²SCAN", "program": "dft", "energy_above_hull_meV_per_atom": 0, "magnetic_order": "none"}, "run_times": {"this_property": ["The learned potential PET-OMat, first guess at the structure, which DFT may not use (16 atoms): 13 s on 4 vCPUs (AMD EPYC).", "The learned potential PET-OMat, screening and relaxations of candidate slabs, 3 runs (at most 112 atoms): from 73 s (1 face) to 3.2 min (12 faces) on 16 vCPUs (AMD EPYC), summing to 6.2 min.", "r²SCAN relaxation in a fixed cell, 2 runs (32 atoms, cell with vacuum, 5 steps): 63 s (28 k-points) and 2.0 min (49 k-points) on 4 vCPUs (Intel Xeon 6975P-C).", "r²SCAN relaxation in a fixed cell (48 atoms, 25 k-points, cell with vacuum, 6 steps): 73 s on 16 vCPUs (AMD EPYC).", "r²SCAN single point, 3 runs (cell with vacuum): from 43 s (32 atoms, 66 k-points) to 79 s (48 atoms, 49 k-points) on 16 vCPUs (AMD EPYC), summing to 2.8 min.", "r²SCAN single point, 3 runs (16 atoms): from 95 s (686 k-points) to 3.7 min (858 k-points) on 4 vCPUs (AMD EPYC), summing to 8.1 min.", "Together these used 3.5 vCPU-hours.", "These runs were for 3 cuts of its faces together."]}}